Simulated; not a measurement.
{"formula": "PtGeS", "space_group": "Pca2_1", "property": "infrared spectrum", "method": {"name": "r²SCAN, from the harmonic vibrations at Γ and the Born charges", "program": "dft", "known_error": "In our tests of r²SCAN on 200 measured infrared and Raman lines of 41 crystals, half of the frequencies were within 1.6% and nine in ten within 7%, soft ones worst, but no intensity was compared with a measurement."}, "notes": ["By symmetry, the optical modes are 9A2, seen in Raman spectra alone; and 8A1 + 8B1 + 8B2, seen in both Raman and infrared spectra.", "Only a few kinds of bond are examined in naming a mode's motion, so it may also stretch others.", "The lines are at their harmonic, transverse frequencies. Stability away from Γ wasn't calculated. Intensities are areas, averaged over directions and for a mole of the formula as it's written. A relative one has the largest as 100, and is null where symmetry forbids the line. Brackets give the direction of the field that is absorbed. Only the main shares of the kinetic energy are given.", "The values leave out spin–orbit coupling."], "caution": "Some of these results are doubtful; see the notes after them.", "values": {"infrared_active_lines": 24, "strongest_line_cm-1": 224, "its_intensity_km_per_mol": 154, "total_intensity_km_per_mol": 753, "highest_polar_longitudinal_frequency_cm-1": 364, "lines": [{"frequency_cm-1": 110, "symmetry": "A1 (∥ c)", "relative_intensity": 7, "raman_active": true, "kinetic_energy": "Pt 75%, Ge 20%"}, {"frequency_cm-1": 110, "symmetry": "A2", "relative_intensity": null, "raman_active": true, "kinetic_energy": "Pt 74%, Ge 21%"}, {"frequency_cm-1": 111, "symmetry": "B2 (∥ b)", "relative_intensity": 4, "raman_active": true, "kinetic_energy": "Pt 75%, Ge 21%"}, {"frequency_cm-1": 113, "symmetry": "B1 (∥ a)", "relative_intensity": 5, "raman_active": true, "kinetic_energy": "Pt 76%, Ge 19%"}, {"frequency_cm-1": 117, "symmetry": "A2", "relative_intensity": null, "raman_active": true, "kinetic_energy": "Pt 81%, Ge 17%"}, {"frequency_cm-1": 119, "symmetry": "A2", "relative_intensity": null, "raman_active": true, "kinetic_energy": "Pt 82%, Ge 15%"}, {"frequency_cm-1": 148, "symmetry": "B2 (∥ b)", "relative_intensity": 0, "raman_active": true, "kinetic_energy": "Pt 97%"}, {"frequency_cm-1": 149, "symmetry": "B1 (∥ a)", "relative_intensity": 0, "raman_active": true, "kinetic_energy": "Pt 98%"}, {"frequency_cm-1": 150, "symmetry": "A1 (∥ c)", "relative_intensity": 0, "raman_active": true, "kinetic_energy": "Pt 94%"}, {"frequency_cm-1": 190, "symmetry": "A2", "relative_intensity": null, "raman_active": true, "kinetic_energy": "Ge 66%, Pt 26%"}, {"frequency_cm-1": 193, "symmetry": "A1 (∥ c)", "relative_intensity": 31, "raman_active": true, "kinetic_energy": "Ge 70%, Pt 24%"}, {"frequency_cm-1": 198, "symmetry": "B2 (∥ b)", "relative_intensity": 21, "raman_active": true, "kinetic_energy": "Ge 71%, Pt 22%"}, {"frequency_cm-1": 199, "symmetry": "B1 (∥ a)", "relative_intensity": 33, "raman_active": true, "kinetic_energy": "Ge 70%, Pt 23%"}, {"frequency_cm-1": 224, "symmetry": "A1 (∥ c)", "relative_intensity": 100, "raman_active": true, "kinetic_energy": "Ge 79%", "motion": "stretches Pt–Ge"}, {"frequency_cm-1": 231, "symmetry": "A1 (∥ c)", "relative_intensity": 26, "raman_active": true, "kinetic_energy": "Ge 81%", "motion": "stretches Pt–Ge"}, {"frequency_cm-1": 232, "symmetry": "B2 (∥ b)", "relative_intensity": 2, "raman_active": true, "kinetic_energy": "Ge 87%", "motion": "stretches Pt–Ge"}, {"frequency_cm-1": 233, "symmetry": "B1 (∥ a)", "relative_intensity": 97, "raman_active": true, "kinetic_energy": "Ge 81%", "motion": "stretches Pt–Ge"}, {"frequency_cm-1": 237, "symmetry": "A2", "relative_intensity": null, "raman_active": true, "kinetic_energy": "Ge 80%", "motion": "stretches Pt–Ge"}, {"frequency_cm-1": 264, "symmetry": "B1 (∥ a)", "relative_intensity": 10, "raman_active": true, "kinetic_energy": "Ge 89%", "motion": "stretches Pt–Ge"}, {"frequency_cm-1": 266, "symmetry": "A2", "relative_intensity": null, "raman_active": true, "kinetic_energy": "Ge 83%, Pt 16%", "motion": "stretches Pt–Ge"}, {"frequency_cm-1": 270, "symmetry": "B2 (∥ b)", "relative_intensity": 66, "raman_active": true, "kinetic_energy": "Ge 74%, Pt 24%", "motion": "stretches Pt–Ge"}, {"frequency_cm-1": 284, "symmetry": "A1 (∥ c)", "relative_intensity": 4, "raman_active": true, "kinetic_energy": "S 83%"}, {"frequency_cm-1": 292, "symmetry": "B1 (∥ a)", "relative_intensity": 11, "raman_active": true, "kinetic_energy": "S 84%"}, {"frequency_cm-1": 296, "symmetry": "B2 (∥ b)", "relative_intensity": 7, "raman_active": true, "kinetic_energy": "S 91%"}, {"frequency_cm-1": 296, "symmetry": "A1 (∥ c)", "relative_intensity": 5, "raman_active": true, "kinetic_energy": "S 86%"}, {"frequency_cm-1": 299, "symmetry": "A2", "relative_intensity": null, "raman_active": true, "kinetic_energy": "S 92%"}, {"frequency_cm-1": 316, "symmetry": "B2 (∥ b)", "relative_intensity": 27, "raman_active": true, "kinetic_energy": "S 93%"}, {"frequency_cm-1": 319, "symmetry": "A2", "relative_intensity": null, "raman_active": true, "kinetic_energy": "S 96%"}, {"frequency_cm-1": 320, "symmetry": "B1 (∥ a)", "relative_intensity": 6, "raman_active": true, "kinetic_energy": "S 94%"}, {"frequency_cm-1": 342, "symmetry": "A1 (∥ c)", "relative_intensity": 5, "raman_active": true, "kinetic_energy": "S 90%", "motion": "stretches Ge–S"}, {"frequency_cm-1": 358, "symmetry": "B2 (∥ b)", "relative_intensity": 16, "raman_active": true, "kinetic_energy": "S 88%", "motion": "stretches Ge–S"}, {"frequency_cm-1": 360, "symmetry": "A2", "relative_intensity": null, "raman_active": true, "kinetic_energy": "S 88%", "motion": "stretches Ge–S"}, {"frequency_cm-1": 364, "symmetry": "B1 (∥ a)", "relative_intensity": 2, "raman_active": true, "kinetic_energy": "S 91%", "motion": "stretches Ge–S"}]}, "structure": {"cell": {"a": 5.896, "b": 5.936, "c": 5.868}, "sites": [["Pt", "4a", 0.003, 0.2498, 0], ["Ge", "4a", 0.1132, 0.1317, 0.3864], ["S", "4a", 0.1136, 0.637, 0.1109]], "relaxed_in": "r²SCAN", "starting_structure": "a calculated one from the Materials Project"}, "ground_state": {"method": "r²SCAN", "program": "dft", "energy_above_hull_meV_per_atom": 0, "magnetic_order": "none"}, "notes_on_the_results": {"notes": ["The second strongest line, at 233 cm⁻¹, is 97% as strong as the strongest, so a small error could make them change places.", "The Born charges, as means over directions and each element's atoms, are −2.16 for Pt, 3.47 for Ge and −1.32 for S. A line's dipole needn't follow from the mean Born charges, since their principal values run from −3.07 to −1.61 for Pt and from −1.70 to −0.58 for S.", "The remaining notes are on the crystal's structure and ground state.", "At its size, the gap in r²SCAN is typically 20 to 40% too narrow, by our tests, and can be under half the real one."]}, "run_times": {"this_property": ["r²SCAN DFPT Γ-point phonons, permittivity and Born charges with their ground state (12 atoms, 96 k-points, further k-points of its own for the field's response): 83 s on 16 vCPUs (AMD EPYC)."]}}